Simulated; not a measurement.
{"formula": "Zn2GeSiP4", "space_group": "I-4", "property": "point defect", "of": {"defect": "Al on Ge's site"}, "method": {"name": "HSE06 supercell at one k-point, with the atoms held where r²SCAN left them after a search in PBEsol, and corrected for its size", "program": "VASP 6.6.1, with our DFT code for the band gap and the permittivities, and pydefect 0.10.1 for the correction"}, "notes": ["Charges from +1 to −1 were calculated, in a supercell of 48 atoms whose images lie 10.1 Å apart. There, at one mean-value k-point, away from Γ, VASP relaxed nine defect structures with PBEsol, and then, with r²SCAN, the best at each charge that the defect held. A relaxation stops, often at its first step in the second functional, once it is predicted to gain under 4 meV more in the first or 8 meV in the second, and that gain is counted. One that runs out of steps may have up to 50 meV left. The size correction (after Kumagai and Oba) uses a static permittivity of 11.7 to 11.9 by axis.", "Only the nearest neighbours are listed, so longer bonds may be left out.", "A shallow level's depth isn't the hybrid's own, since the model takes its mass and permittivity from the study in r²SCAN.", "The remaining notes are on the crystal's structure and ground state.", "The gap in r²SCAN is typically 20 to 30% too narrow, by our tests."], "caution": "Some of these results are doubtful; see the notes after them.", "values": {"host_band_gap_eV": 1.89, "stable_charges": [0, -1], "transition_levels": [{"charges": "0/-1", "above_valence_band_eV": 0.04, "below_conduction_band_eV": 1.85, "kind": "shallow acceptor"}]}, "structure": {"cell": {"a": 5.413, "c": 10.595}, "sites": [["Zn", "2a", 0, 0, 0], ["Zn", "2c", 0, 0.5, 0.25], ["Ge", "2b", 0, 0, 0.5], ["Si", "2d", 0, 0.5, 0.75], ["P", "8g", 0.2395, 0.2563, 0.6277]], "relaxed_in": "r²SCAN", "starting_structure": "a calculated one from the Open Quantum Materials Database"}, "ground_state": {"method": "r²SCAN", "program": "our DFT code", "energy_above_hull_meV_per_atom": 0, "magnetic_order": "none"}, "notes_on_the_results": {"notes": ["VASP then ran HSE06 on two of the defect's structures and on the perfect cell, with the atoms held. Those are the states that were stable in r²SCAN or might become so, and the hybrid hasn't tested any other charge. The valence-band top is the perfect cell's highest level, moved by r²SCAN's step from its k-point to the true top, and the gap of 1.9 eV is HSE06's by our DFT code.", "As the Fermi level rises through the gap, the defect's charge goes from 0 to −1. (0/−1) is shallow: no deeper state of its hole was found, and a hydrogen-like model with a calculated band mass of 0.37 free-electron masses binds it by roughly 0.036 eV. No positive state was found to be stable in the gap.", "Counting from the valence-band top, the study from r²SCAN's energies, in the same gap, has (0/−1) shallow, about 0.036 eV from the valence-band top by a hydrogen-like model.", "At a charge of −1, it has 4 P at 2.34 Å, where Ge had 4 P at 2.33 Å.", "In HSE06 some of the charge is in a band at a charge of 0, so that state is left out.", "These further numbers aren't settled. A state at a charge of 0 isn't counted, since some of the charge is in a band. If it is counted, then by HSE06's own states, at 0 and −1, (0/−1) lies 0.13 eV above the valence-band top. The energy of so spread a hole depends on the cell. At its one k-point, the perfect crystal's highest filled level lies 0.24 eV below the valence-band top, and the hole gains up to 0.14 eV by exchange with itself."], "on_the_method": {"known_error": "Only two deep acceptors' levels were checked, which were 0.06 and 0.13 eV deeper than measured."}}, "run_times": {"this_property": ["Our DFT code, r²SCAN single point (8 atoms, 75 k-points): 7 s on 4 vCPUs (AMD EPYC).", "Our DFT code, HSE06 single point with band energies, 2 runs (8 atoms, 5×5×5 k-mesh): 62 s (bands at 1 k-point) and 91 s (bands at 3 k-points) on 16 vCPUs (AMD EPYC).", "Our DFT code, r²SCAN single point with band energies (8 atoms, 128 k-points, bands at 4 k-points): 10 s on 4 vCPUs (AMD EPYC).", "Our DFT code, r²SCAN DFPT Γ-point phonons, permittivity and Born charges with their ground state (8 atoms, 5×5×5 k-mesh, further k-points of its own for the field's response): 27 s on 16 vCPUs (AMD EPYC).", "pydefect, finite-size charge corrections, 9 runs: 2 s each on 4 vCPUs (Intel Xeon), summing to 18 s.", "Its runs, timed or not, include those on the perfect crystal, and the semilocal search for the defect's structures."]}}